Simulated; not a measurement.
{"formula": "Cs4La3NpS8", "space_group": "R-3m", "property": "band gap", "method": {"name": "HSE06, without phonons or spin–orbit coupling", "program": "dft", "known_error": "We have no test on such magnets, and in our tests on four magnetic dioxides of actinides HSE06 missed the measured gap by 0.3 eV on average."}, "notes": ["Whether the gap is direct is left open, since the calculated cell is nearly 4 copies of a smaller one, whose bands it folds together.", "Spin–orbit coupling, which is left out, splits a partly filled f shell, and may change this gap markedly.", "The remaining notes are on the crystal's structure and ground state.", "A partly filled 5f shell has several states in r²SCAN, and a calculation can end in one that is up to 0.1 eV per atom above the lowest, with another gap and another ranking of the magnetic orders.", "The ground state's moments on neptunium are the spins alone, without the orbital moments that spin–orbit coupling brings. The real moments on neptunium, and their order, may be quite different, or they may vanish.", "r²SCAN puts the filled 5f levels of neptunium too high and the empty ones too low, so the real gap may be much wider than r²SCAN's.", "r²SCAN+rVV10 can choose the wrong magnetic order, or give one to a crystal that really has none."], "caution": "The crystal's structure or ground state is in some doubt; see the notes after the results.", "values": {"band_gap_eV": 1.91, "gap_type": null, "least_direct_gap_eV": null, "band_gap_with_spin_orbit_eV": null}, "structure": {"cell": {"a": 8.56, "c": 24.082}, "sites": [["Cs", "3a", 0, 0, 0], ["Cs", "9e", 0.5, 0, 0], ["La", "9d", 0.5, 0, 0.5], ["Np", "3b", 0, 0, 0.5], ["S", "6c", 0, 0, 0.2301], ["S", "18h", 0.1638, 0.8362, 0.5625]], "relaxed_in": "r²SCAN+rVV10", "starting_structure": "a calculated one from the Alexandria database"}, "ground_state": {"method": "r²SCAN+rVV10", "program": "dft", "energy_above_hull_meV_per_atom": 2, "band_gap_eV": 0.98, "band_gap_with_spin_orbit_eV": 0.73, "magnetic_order": "ferromagnetic", "kind_of_order_is_decided_in_this_method": false}, "notes_on_the_results": {"notes": ["HSE06 with spin–orbit coupling isn't set up here for magnets. The change that the coupling makes in r²SCAN+rVV10 would leave a gap of 1.66 eV, but what it does to this partly filled shell there needn't hold in HSE06.", "The remaining notes are on the crystal's structure and ground state.", "The magnetic order is undecided, since the lowest states are too close to rank with confidence.", "The gap depends on the order: in r²SCAN+rVV10 and on the same k-points, another state, with opposed spins and no net moment, has a gap that is 0.08 eV wider.", "A run with spin–orbit coupling can settle in several states, so it was started both afresh and from the saved density of a run without the coupling. The start from the density gives the values with the coupling, since it ended 63 meV per Np atom below the fresh start, which had a gap of 0.71 eV. These starts can't rule out a still lower state. Each run that read the density was on the DFT code, and its time includes a repeat of the run that saved it."]}, "run_times": {"this_property": ["HSE06 single point with band energies (16 atoms, 16 k-points, bands at 2 k-points, spin-polarised): 4.1 min on 16 vCPUs (Intel Xeon).", "HSE06 single point with band energies (16 atoms, 16 k-points, bands at 2 k-points, spin-polarised): 84 s on 32 vCPUs (AMD EPYC).", "PBEsol+U single point, 2 runs (16 atoms, 9 k-points, spin-polarised): 8 s to 2.1 min each on 4 vCPUs.", "PBEsol+U search for the lowest filling of the orbitals (16 atoms, 9 k-points, spin-polarised, light settings): 9 s on 4 vCPUs (AMD EPYC).", "Together these used 2.0 vCPU-hours."]}}